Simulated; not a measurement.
{"formula": "K2LiTl3I6", "space_group": "C2/m", "property": "electric field gradients and quadrupole couplings", "method": {"name": "r²SCAN+rVV10", "program": "dft", "known_error": "In our tests on 74 crystals, 83 quadrupole couplings of various elements lay typically 10% from the measured ones, and within 25% four times in five, though small ones can be far off."}, "notes": ["The gradients are for atoms at rest. Vzz is the tensor's principal value of largest size. A coupling is the size of eQVzz/h, for the isotope's tabulated quadrupole moment Q (Stone, IAEA, INDC(NDS)-0833, 2021). A site's number counts its element's sites in the structure's order.", "Spin–orbit coupling is left out, which can move the gradients at and beside Tl and I. In our tests it moved some heavy elements' by next to nothing, and Bi's in Bi₂Se₃ by over half.", "We haven't compared a gradient at Tl1 and Tl2 with measurement, so the known error doesn't cover it.", "The remaining notes are on the crystal's structure and ground state.", "Without spin–orbit coupling, the gap in r²SCAN+rVV10 of a halide of Tl or Pb is typically about 10% too narrow.", "With spin–orbit coupling a gap in r²SCAN+rVV10 is usually too narrow, so it needn't be nearer the real one than the gap without."], "values": {"sites": {"K": {"Vzz_1e21_V_per_m2": 0.37, "asymmetry": 0.57, "isotope": "39K", "quadrupole_coupling_size_MHz": 0.536, "highest_NQR_line_MHz": 0.282}, "Li": {"Vzz_1e21_V_per_m2": 0.041, "asymmetry": 0.14, "isotope": "7Li", "quadrupole_coupling_size_MHz": 0.04, "highest_NQR_line_MHz": 0.02}, "Tl1": {"Vzz_1e21_V_per_m2": -5.86, "asymmetry": 0.57}, "Tl2": {"Vzz_1e21_V_per_m2": -3.27, "asymmetry": 0.63}, "I1": {"Vzz_1e21_V_per_m2": -2.34, "asymmetry": 0.58, "Vzz_axis": "at 72° to its shortest bond (to Li)", "isotope": "127I", "quadrupole_coupling_size_MHz": 39.0, "highest_NQR_line_MHz": 11.0}, "I2": {"Vzz_1e21_V_per_m2": 4.72, "asymmetry": 0.6, "Vzz_axis": "at 22° to its shortest bond (to Li)", "isotope": "127I", "quadrupole_coupling_size_MHz": 78.5, "highest_NQR_line_MHz": 22.2}}}, "structure": {"cell": {"a": 8.384, "b": 14.271, "c": 8.413, "beta": 109.17}, "sites": [["K", "4g", 0, 0.3378, 0], ["Li", "2a", 0, 0, 0], ["Tl", "2d", 0, 0.5, 0.5], ["Tl", "4h", 0, 0.1782, 0.5], ["I", "4i", 0.2262, 0, 0.7481], ["I", "8j", 0.2238, 0.1515, 0.2244]], "relaxed_in": "r²SCAN+rVV10", "starting_structure": "a calculated one from the Alexandria database"}, "ground_state": {"method": "r²SCAN+rVV10", "program": "dft", "energy_above_hull_meV_per_atom": 33, "magnetic_order": "none"}, "notes_on_the_results": {"notes": ["By Löwdin's projections, I1's p orbital along the axis of Vzz holds 1.83 electrons, and the two across it 1.82 each on average; I2's p orbital along the axis of Vzz holds 1.82 electrons, and the two across it 1.83 each on average. These counts move charge from anions to cations, so they compare only between sites with like neighbours, and to about 0.03 electron. In our tests an imbalance of under 0.2 electron followed the gradient poorly."]}, "run_times": {"this_property": ["r²SCAN+rVV10 single point with electric field gradients (12 atoms, 84 k-points): 18 s on 16 vCPUs (Intel Xeon).", "r²SCAN+rVV10 single point (12 atoms, 84 k-points): 19 s on 16 vCPUs (Intel Xeon).", "Together these used 9.9 vCPU-minutes."]}}